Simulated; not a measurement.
{"formula": "Hf3MnB7", "space_group": "Cmcm", "property": "Bader charges", "method": {"name": "r²SCAN, with Bader's analysis of the density", "program": "our DFT code", "known_error": "In our tests on over 100 crystals, our DFT code's and VASP's mean charges of an element differed by 0.01 e in the median, and by about 0.3 e at most, in perchlorates, where our DFT code's match a calculation with all the electrons."}, "notes": ["Sites are numbered by element in the order of the structure's list, and are given only where an element's atoms differ by 0.05 e or more.", "A Bader charge is not an oxidation state: in a salt it's usually smaller, and in an alloy it also counts how the atoms share the space.", "Our own script averages the atoms' charges, and gives any maximum of the density on a bond between two like atoms of a non-metal or metalloid to those atoms.", "Electrons between the atoms, as in an electride, count as an atom's unless the density has a maximum there.", "The values leave out spin–orbit coupling.", "The remaining notes are on the crystal's structure and ground state.", "r²SCAN can give a metal moments that are too large, or that the real one lacks, and can choose the wrong order."], "caution": "The crystal's structure or ground state is in some doubt; see the notes after the results.", "structure": {"cell": {"a": 3.234, "b": 14.756, "c": 8.964}, "sites": [["Hf", "4c", 0, 0.2474, 0.25], ["Hf", "8f", 0, 0.1068, 0.5551], ["Mn", "4c", 0, 0.0488, 0.25], ["B", "4c", 0, 0.4417, 0.25], ["B", "8f", 0, 0.2733, 0.5326], ["B", "8f", 0, 0.3677, 0.6514], ["B", "8f", 0, 0.4835, 0.5931]], "relaxed_in": "r²SCAN", "starting_structure": "a calculated one from the Alexandria database"}, "values": {"mean_charges_e": {"Hf": 1.68, "Mn": 0.63, "B": -0.81}, "charges_of_unlike_sites_e": {"Hf1": 1.62, "Hf2": 1.71, "B1": -1.07, "B2": -0.87, "B3": -0.7, "B4": -0.72}, "mean_basin_volumes_Å3": {"Hf": 12.0, "Mn": 8.9, "B": 8.9}}, "ground_state": {"method": "r²SCAN", "program": "our DFT code", "energy_above_hull_meV_per_atom": 83, "magnetic_order": "ferromagnetic", "kind_of_order_is_decided_in_this_method": false}, "notes_on_the_results": {"notes": ["The remaining notes are on the crystal's structure and ground state.", "The magnetic order is undecided, since the lowest states are too close to rank with confidence."]}, "run_times": {"this_property": ["Our DFT code, r²SCAN single point with Bader charges (22 atoms, 450 k-points, spin-polarised): 2.7 min on 16 vCPUs (Intel Xeon)."]}}